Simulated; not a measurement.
{"formula": "La2RhZn2", "space_group": "C2/m", "property": "electric field gradients and quadrupole couplings", "method": {"name": "r²SCAN", "program": "our DFT code", "known_error": "In our tests on 74 crystals, 83 quadrupole couplings of various elements lay typically 10% from the measured ones, and within 25% four times in five, though small ones can be far off."}, "notes": ["The gradients are for atoms at rest. Vzz is the tensor's principal value of largest size. A coupling is the size of eQVzz/h, for the isotope's tabulated quadrupole moment Q (Stone, IAEA, INDC(NDS)-0833, 2021). A site's number counts its element's sites in the structure's order."], "caution": "Some of these results are doubtful; see the notes after them.", "structure": {"cell": {"a": 11.487, "b": 3.957, "c": 12.104, "beta": 117.52}, "sites": [["La", "4i", 0.0762, 0, 0.36], ["La", "4i", 0.2097, 0, 0.1215], ["Rh", "4i", 0.2747, 0, 0.6975], ["Zn", "4i", 0.3826, 0, 0.414], ["Zn", "4i", 0.4902, 0, 0.1127]], "relaxed_in": "r²SCAN", "starting_structure": "a calculated one from the Alexandria database"}, "values": {"sites": {"La1": {"Vzz_1e21_V_per_m2": -2.81, "asymmetry": 0.98, "isotope": "139La", "quadrupole_coupling_size_MHz": 14.0, "highest_NQR_line_MHz": 2.68}, "La2": {"Vzz_1e21_V_per_m2": -5.54, "asymmetry": 0.07, "Vzz_axis": "at 61° to its shortest bond (to Rh)", "isotope": "139La", "quadrupole_coupling_size_MHz": 27.6, "highest_NQR_line_MHz": 5.91}, "Rh": {"Vzz_1e21_V_per_m2": -16.2, "asymmetry": 0.31}, "Zn1": {"Vzz_1e21_V_per_m2": 5.96, "asymmetry": 0.5, "isotope": "67Zn", "quadrupole_coupling_size_MHz": 17.6, "highest_NQR_line_MHz": 5.05}, "Zn2": {"Vzz_1e21_V_per_m2": -6.78, "asymmetry": 0.24, "isotope": "67Zn", "quadrupole_coupling_size_MHz": 20.0, "highest_NQR_line_MHz": 5.93}}}, "ground_state": {"method": "r²SCAN", "program": "our DFT code", "energy_above_hull_meV_per_atom": 19, "magnetic_order": "none"}, "repeats": [{"of": "a calculation of field gradients", "report": ["Electric field gradients at La, by VASP in r²SCAN, for the crystal at rest. Vzz is the tensor's principal value of largest size, in 10²¹ V/m², and η its asymmetry. C_Q is the size of eQVzz/h, for ¹³⁹La, which has spin 7/2 and Q = +206 mb. Every atom is held where it was in our DFT code's calculation of the field gradients.", "La1: Vzz = +2.95 along b and η = 0.84, so ¹³⁹La has C_Q = 14.7 MHz and its highest NQR line at 2.91 MHz.", "La2: Vzz = −5.67 at 63° to its shortest bond (to Rh) and η = 0.08, so ¹³⁹La has C_Q = 28.3 MHz and its highest NQR line at 6.05 MHz.", "Of these sites La2 counts, since its gradient is the largest.", "Vzz at other sites: Rh −16.5, Zn1 +5.59, Zn2 −6.39.", "In our tests in r²SCAN, gradients of over 10²¹ V/m² differed between the two codes by 2.5% in the median, and by 14% or more at one site in ten.", "The number of sites follows from the structure, which the repeat holds, so it isn't checked."]}], "notes_on_the_results": {"notes": ["At Rh, Zn1 and Zn2, a coarser mesh of k-points may change the gradient by up to a quarter, or by 0.04 × 10²¹ V/m² where it is small.", "Where the asymmetry is near 1, Vzz's sign and axis say little."]}, "run_times": {"this_property": ["Our DFT code, r²SCAN single point with electric field gradients, 2 runs (10 atoms): 27 s (960 k-points) and 48 s (1,715 k-points) on 16 vCPUs (AMD EPYC)."]}}